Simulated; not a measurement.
{"series": "A film of a wurtzite-type crystal (0001), 8 cation planes thick, at the polar bulk's lattice, between Zr(0001) electrodes", "what_changes": "the film", "about": "These values are gathered from the members' own records, and the series may have further members that aren't given here. A pair of members is compared in the methods that have both. The methods disagree on it if two put it in opposite orders, each by more than any stated margin, and it's otherwise too close to tell if one is within that margin. Signs are counted likewise. A percentage is null where the mean size is within the margin. Agreement between methods doesn't show that they're right.", "quantities": [{"quantity": "the electron barrier with the polarisation pointing away from the electrode, where HSE06 was also run in the whole stack, in eV", "methods_and_checks": ["Each is a shorted, periodic stack at 0 K, relaxed in r²SCAN+rVV10 in VASP from one domain, with interfaces that the learned potential PET-MAD proposed. The other methods are single points on that structure. The electrodes are strained onto the film, by amounts and in cells that can differ between members. An alloy is one ordered arrangement. A stack with an electrode of pure Fe, Co or Ni has collinear spin, and any other has no spin, even if it's magnetic. A barrier is the distance from the Fermi level to the film's band edge, extrapolated to its outermost cations along the straight line of the electrostatic potential at its middle's atoms, whose slope is the field. In a polar (001) fluorite that line is fitted with a tail from each face, which falls to 31% a plane, so its field is the one that the middle would have without the faces' distortions. The values with HSE06's edges are r²SCAN+rVV10's, moved by HSE06's shift of the edge in the film's bulk, so for one bulk their changes are r²SCAN+rVV10's own. These ideal interfaces miss our marks against measured ones, which are rough, oxidised and full of defects. Our 52 barriers with HSE06's edges are a mean of 0.6 eV (28%) off, counting three that we couldn't calculate as wholly wrong, and their changes between electrodes 0.47 eV (94%), with 71% of signs right. In GaN the Fermi level always came out too near the valence band, by up to 1.2 eV. In our own tests, HSE06 in the whole stack differed from its edges alone by a mean of 0.15 eV, and by up to 0.7 (25%). An electrode twice as thick moved two stacks' barriers by up to 0.07 eV (3%), and Quantum ESPRESSO matched VASP's PBEsol barriers to a mean of 0.01 eV (under 1%). Faces of nearly the same energy can have very different barriers, and the search can miss a lower one. Between HfO₂, Hf₀.₅Zr₀.₅O₂ and ZrO₂ on one electrode, beyond the usual shift between those films, 30% of the barriers differed by over 0.25 eV (14% of their mean), and the worst by 2.5 eV, which can reverse the change on switching. So such a difference may come from the face that was found, and not from the film or electrode."], "members": [{"member": "AlN", "note": "Its cell has 8 Å², with an electrode strained by up to 4%. It has doubts on a distorted electrode. ", "HSE06's edges on r²SCAN+rVV10's line-up": 2.3, "HSE06 in the whole stack": 2.47}, {"member": "Al₀.₆₇Sc₀.₃₃N", "note": "Its cell has 28 Å², with an electrode strained by up to 1%. It has doubts on a band edge that may pin a lower method. ", "HSE06's edges on r²SCAN+rVV10's line-up": 0.65, "HSE06 in the whole stack": 0.53}], "agreement": {"margin": 0.05, "HSE06 in the whole stack against HSE06's edges on r²SCAN+rVV10's line-up": {"on_each_member's_sign": {"agree": 2, "disagree": 0}, "on_each_pair's_order": {"agree": 1, "disagree": 0}, "mean_difference": 0.025, "mean_absolute_difference_as_percent_of_the_mean_size": 9.8, "mean_absolute_difference_in_changes_between_members_as_percent_of_their_mean_size": 17.6}}}, {"quantity": "the electron barrier with the polarisation pointing towards the electrode, where HSE06 was also run in the whole stack, in eV", "methods_and_checks": ["Each is a shorted, periodic stack at 0 K, relaxed in r²SCAN+rVV10 in VASP from one domain, with interfaces that the learned potential PET-MAD proposed. The other methods are single points on that structure. The electrodes are strained onto the film, by amounts and in cells that can differ between members. An alloy is one ordered arrangement. A stack with an electrode of pure Fe, Co or Ni has collinear spin, and any other has no spin, even if it's magnetic. A barrier is the distance from the Fermi level to the film's band edge, extrapolated to its outermost cations along the straight line of the electrostatic potential at its middle's atoms, whose slope is the field. In a polar (001) fluorite that line is fitted with a tail from each face, which falls to 31% a plane, so its field is the one that the middle would have without the faces' distortions. The values with HSE06's edges are r²SCAN+rVV10's, moved by HSE06's shift of the edge in the film's bulk, so for one bulk their changes are r²SCAN+rVV10's own. These ideal interfaces miss our marks against measured ones, which are rough, oxidised and full of defects. Our 52 barriers with HSE06's edges are a mean of 0.6 eV (28%) off, counting three that we couldn't calculate as wholly wrong, and their changes between electrodes 0.47 eV (94%), with 71% of signs right. In GaN the Fermi level always came out too near the valence band, by up to 1.2 eV. In our own tests, HSE06 in the whole stack differed from its edges alone by a mean of 0.15 eV, and by up to 0.7 (25%). An electrode twice as thick moved two stacks' barriers by up to 0.07 eV (3%), and Quantum ESPRESSO matched VASP's PBEsol barriers to a mean of 0.01 eV (under 1%). Faces of nearly the same energy can have very different barriers, and the search can miss a lower one. Between HfO₂, Hf₀.₅Zr₀.₅O₂ and ZrO₂ on one electrode, beyond the usual shift between those films, 30% of the barriers differed by over 0.25 eV (14% of their mean), and the worst by 2.5 eV, which can reverse the change on switching. So such a difference may come from the face that was found, and not from the film or electrode."], "members": [{"member": "AlN", "note": "Its cell has 8 Å², with an electrode strained by up to 4%. It has doubts on a distorted electrode. ", "HSE06's edges on r²SCAN+rVV10's line-up": 2.83, "HSE06 in the whole stack": 3.05}, {"member": "Al₀.₆₇Sc₀.₃₃N", "note": "Its cell has 28 Å², with an electrode strained by up to 1%. It has doubts on a band edge that may pin a lower method. ", "HSE06's edges on r²SCAN+rVV10's line-up": 0.68, "HSE06 in the whole stack": 0.59}], "agreement": {"margin": 0.05, "HSE06 in the whole stack against HSE06's edges on r²SCAN+rVV10's line-up": {"on_each_member's_sign": {"agree": 2, "disagree": 0}, "on_each_pair's_order": {"agree": 1, "disagree": 0}, "mean_difference": 0.065, "mean_absolute_difference_as_percent_of_the_mean_size": 8.8, "mean_absolute_difference_in_changes_between_members_as_percent_of_their_mean_size": 14.4}}}, {"quantity": "the electron barrier at the top electrode, with the polarisation pointing towards it, with HSE06's band edges, in eV", "methods_and_checks": ["Each is a shorted, periodic stack at 0 K, relaxed in r²SCAN+rVV10 in VASP from one domain, with interfaces that the learned potential PET-MAD proposed. The other methods are single points on that structure. The electrodes are strained onto the film, by amounts and in cells that can differ between members. An alloy is one ordered arrangement. A stack with an electrode of pure Fe, Co or Ni has collinear spin, and any other has no spin, even if it's magnetic. A barrier is the distance from the Fermi level to the film's band edge, extrapolated to its outermost cations along the straight line of the electrostatic potential at its middle's atoms, whose slope is the field. In a polar (001) fluorite that line is fitted with a tail from each face, which falls to 31% a plane, so its field is the one that the middle would have without the faces' distortions. The values with HSE06's edges are r²SCAN+rVV10's, moved by HSE06's shift of the edge in the film's bulk, so for one bulk their changes are r²SCAN+rVV10's own. These ideal interfaces miss our marks against measured ones, which are rough, oxidised and full of defects. Our 52 barriers with HSE06's edges are a mean of 0.6 eV (28%) off, counting three that we couldn't calculate as wholly wrong, and their changes between electrodes 0.47 eV (94%), with 71% of signs right. In GaN the Fermi level always came out too near the valence band, by up to 1.2 eV. In our own tests, HSE06 in the whole stack differed from its edges alone by a mean of 0.15 eV, and by up to 0.7 (25%). An electrode twice as thick moved two stacks' barriers by up to 0.07 eV (3%), and Quantum ESPRESSO matched VASP's PBEsol barriers to a mean of 0.01 eV (under 1%). Faces of nearly the same energy can have very different barriers, and the search can miss a lower one. Between HfO₂, Hf₀.₅Zr₀.₅O₂ and ZrO₂ on one electrode, beyond the usual shift between those films, 30% of the barriers differed by over 0.25 eV (14% of their mean), and the worst by 2.5 eV, which can reverse the change on switching. So such a difference may come from the face that was found, and not from the film or electrode."], "members": [{"member": "AlN", "note": "Its cell has 8 Å², with an electrode strained by up to 4%. It has doubts on a distorted electrode. ", "HSE06's edges on r²SCAN+rVV10's line-up": 2.83}, {"member": "Al₀.₆₇Sc₀.₃₃N", "note": "Its cell has 28 Å², with an electrode strained by up to 1%. It has doubts on a band edge that may pin a lower method. ", "HSE06's edges on r²SCAN+rVV10's line-up": 0.68}, {"member": "Al₀.₇₅Sc₀.₂₅N", "note": "Its cell has 36 Å², with an electrode strained by up to 1%. ", "HSE06's edges on r²SCAN+rVV10's line-up": 2.11}, {"member": "Al₀.₇₅Y₀.₂₅N", "note": "Its cell has 37 Å², with an electrode strained by up to 3%. It has doubts on carriers that may spill into the film in r²SCAN+rVV10. ", "HSE06's edges on r²SCAN+rVV10's line-up": 1.54}, {"member": "GaN", "note": "Its cell has 9 Å², with an electrode strained by up to 2%. The film is reconstructed at the face that the polarisation points towards, which can move a barrier by several tenths of an eV. It has doubts on a distorted electrode. ", "HSE06's edges on r²SCAN+rVV10's line-up": 2.21}, {"member": "Ga₀.₆₇Sc₀.₃₃N", "note": "Its cell has 28 Å², with an electrode strained by up to 2%. The film is reconstructed at the face that the polarisation points towards, which can move a barrier by several tenths of an eV. It has doubts on a rough line-up. ", "HSE06's edges on r²SCAN+rVV10's line-up": 1.57}, {"member": "ZnO", "note": "Its cell has 9 Å², with an electrode strained by up to 0%. It has doubts on the k-mesh and carriers that may spill into the film in r²SCAN+rVV10. ", "HSE06's edges on r²SCAN+rVV10's line-up": 0.17}, {"member": "Zn₀.₆₇Mg₀.₃₃O", "note": "Its cell has 27 Å², with an electrode strained by up to 0%. The film is reconstructed at the face that the polarisation points towards, which can move a barrier by several tenths of an eV. It has doubts on the k-mesh. ", "HSE06's edges on r²SCAN+rVV10's line-up": 0.41}]}, {"quantity": "the electron barrier at the top electrode, with the polarisation pointing towards it, in eV", "methods_and_checks": ["Each is a shorted, periodic stack at 0 K, relaxed in r²SCAN+rVV10 in VASP from one domain, with interfaces that the learned potential PET-MAD proposed. The other methods are single points on that structure. The electrodes are strained onto the film, by amounts and in cells that can differ between members. An alloy is one ordered arrangement. A stack with an electrode of pure Fe, Co or Ni has collinear spin, and any other has no spin, even if it's magnetic. A barrier is the distance from the Fermi level to the film's band edge, extrapolated to its outermost cations along the straight line of the electrostatic potential at its middle's atoms, whose slope is the field. In a polar (001) fluorite that line is fitted with a tail from each face, which falls to 31% a plane, so its field is the one that the middle would have without the faces' distortions. These ideal interfaces miss our marks against measured ones, which are rough, oxidised and full of defects. Our 52 barriers with HSE06's edges are a mean of 0.6 eV (28%) off, counting three that we couldn't calculate as wholly wrong, and their changes between electrodes 0.47 eV (94%), with 71% of signs right. In GaN the Fermi level always came out too near the valence band, by up to 1.2 eV. In our own tests, HSE06 in the whole stack differed from its edges alone by a mean of 0.15 eV, and by up to 0.7 (25%). An electrode twice as thick moved two stacks' barriers by up to 0.07 eV (3%), and Quantum ESPRESSO matched VASP's PBEsol barriers to a mean of 0.01 eV (under 1%). Faces of nearly the same energy can have very different barriers, and the search can miss a lower one. Between HfO₂, Hf₀.₅Zr₀.₅O₂ and ZrO₂ on one electrode, beyond the usual shift between those films, 30% of the barriers differed by over 0.25 eV (14% of their mean), and the worst by 2.5 eV, which can reverse the change on switching. So such a difference may come from the face that was found, and not from the film or electrode."], "members": [{"member": "AlN", "note": "Its cell has 8 Å², with an electrode strained by up to 4%. It has doubts on a distorted electrode. ", "r²SCAN+rVV10": 2.73, "PBEsol": 2.23, "LDA": 2.3, "RPBE": 2.33, "TASK": 3.52}, {"member": "Al₀.₆₇Sc₀.₃₃N", "note": "Its cell has 28 Å², with an electrode strained by up to 1%. It has doubts on a band edge that may pin a lower method. ", "PBEsol": 0.22, "LDA": 0.2, "RPBE": 0.29, "TASK": 0.52}, {"member": "Al₀.₇₅Sc₀.₂₅N", "note": "Its cell has 36 Å², with an electrode strained by up to 1%. ", "r²SCAN+rVV10": 1.78, "PBEsol": 1.47, "LDA": 1.4, "RPBE": 1.58, "TASK": 2.11}, {"member": "Al₀.₇₅Y₀.₂₅N", "note": "Its cell has 37 Å², with an electrode strained by up to 3%. It has doubts on carriers that may spill into the film in r²SCAN+rVV10. ", "r²SCAN+rVV10": 1.45, "LDA": 1.15, "RPBE": 1.2}, {"member": "GaN", "note": "Its cell has 9 Å², with an electrode strained by up to 2%. The film is reconstructed at the face that the polarisation points towards, which can move a barrier by several tenths of an eV. It has doubts on a distorted electrode. ", "PBEsol": 1.49, "LDA": 1.54, "RPBE": 1.57}, {"member": "Ga₀.₆₇Sc₀.₃₃N", "note": "Its cell has 28 Å², with an electrode strained by up to 2%. The film is reconstructed at the face that the polarisation points towards, which can move a barrier by several tenths of an eV. It has doubts on a rough line-up. ", "r²SCAN+rVV10": 1.24, "PBEsol": 1.02, "LDA": 1.07}, {"member": "ZnO", "note": "Its cell has 9 Å², with an electrode strained by up to 0%. It has doubts on the k-mesh and carriers that may spill into the film in r²SCAN+rVV10. ", "r²SCAN+rVV10": -0.27, "PBEsol": -0.48, "LDA": -0.45, "RPBE": -0.36}, {"member": "Zn₀.₆₇Mg₀.₃₃O", "note": "Its cell has 27 Å², with an electrode strained by up to 0%. The film is reconstructed at the face that the polarisation points towards, which can move a barrier by several tenths of an eV. It has doubts on the k-mesh. ", "r²SCAN+rVV10": 0.02, "PBEsol": -0.2, "LDA": -0.19, "RPBE": -0.07}]}, {"quantity": "the electron barrier at the top electrode, with the polarisation pointing away from it, with HSE06's band edges, in eV"}, {"quantity": "the electron barrier at the top electrode, with the polarisation pointing away from it, in eV"}, {"quantity": "the upward polarisation in the film's middle, as a share of the bulk's at the same strain, after relaxing from the upward state", "methods_and_checks": ["Each is a shorted, periodic stack at 0 K, relaxed in r²SCAN+rVV10 in VASP from one domain, with interfaces that the learned potential PET-MAD proposed. The other methods are single points on that structure. The electrodes are strained onto the film, by amounts and in cells that can differ between members. An alloy is one ordered arrangement. A stack with an electrode of pure Fe, Co or Ni has collinear spin, and any other has no spin, even if it's magnetic. The barriers' changes on switching also miss our mark. Eight are a mean of 0.7 eV (130%) from measured ones, which is worse than guessing no change. SrRuO₃'s screening length on BaTiO₃ is 2.1 and 3.4 times two measured ones. An electrode twice as thick moved two stacks' changes by 0.05 eV (14 and 10%). Faces of nearly the same energy can have very different barriers, and the search can miss a lower one. Between HfO₂, Hf₀.₅Zr₀.₅O₂ and ZrO₂ on one electrode, beyond the usual shift between those films, 30% of the barriers differed by over 0.25 eV (14% of their mean), and the worst by 2.5 eV, which can reverse the change on switching. So such a difference may come from the face that was found, and not from the film or electrode."], "members": [{"member": "AlN", "note": "Its cell has 8 Å², with an electrode strained by up to 4%. It has doubts on a distorted electrode. ", "r²SCAN+rVV10": 1.01}, {"member": "Al₀.₆₇Sc₀.₃₃N", "note": "Its cell has 28 Å², with an electrode strained by up to 1%. It has doubts on a band edge that may pin a lower method. ", "r²SCAN+rVV10": 1.0}, {"member": "Al₀.₇₅Sc₀.₂₅N", "note": "Its cell has 36 Å², with an electrode strained by up to 1%. ", "r²SCAN+rVV10": 1.03}, {"member": "Al₀.₇₅Y₀.₂₅N", "note": "Its cell has 37 Å², with an electrode strained by up to 3%. It has doubts on carriers that may spill into the film in r²SCAN+rVV10. ", "r²SCAN+rVV10": 1.04}, {"member": "GaN", "note": "Its cell has 9 Å², with an electrode strained by up to 2%. The film is reconstructed at the face that the polarisation points towards, which can move a barrier by several tenths of an eV. It has doubts on a distorted electrode. ", "r²SCAN+rVV10": 1.02}, {"member": "Ga₀.₆₇Sc₀.₃₃N", "note": "Its cell has 28 Å², with an electrode strained by up to 2%. The film is reconstructed at the face that the polarisation points towards, which can move a barrier by several tenths of an eV. It has doubts on a rough line-up. ", "r²SCAN+rVV10": 1.03}, {"member": "ZnO", "note": "Its cell has 9 Å², with an electrode strained by up to 0%. It has doubts on the k-mesh and carriers that may spill into the film in r²SCAN+rVV10. ", "r²SCAN+rVV10": 1.0}, {"member": "Zn₀.₆₇Mg₀.₃₃O", "note": "Its cell has 27 Å², with an electrode strained by up to 0%. The film is reconstructed at the face that the polarisation points towards, which can move a barrier by several tenths of an eV. It has doubts on the k-mesh. ", "r²SCAN+rVV10": 1.03}]}, {"quantity": "the top electrode's electron barrier with the polarisation pointing away from it, less that with it pointing towards it, in eV"}, {"quantity": "the top electrode's effective screening length, in Å"}, {"quantity": "the field along the polarisation, in MV/cm"}]}